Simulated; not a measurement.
{"formula": "ZnSbAsO6", "space_group": "P-31c", "property": "surface energy and band edges", "of": {"face": "(1 0 -1 3)", "terminations": ["half a plane of O, with O at 0.32 Å, As at 0.41 Å, O at 0.53 Å, Zn at 0.61 Å, O at 0.70 Å, As at 0.82 Å, O at 0.90 Å, 2 O at 1.25 Å and SbO2 at 1.67 Å beneath it as cut", "half a plane of O, with SbO2 at 0.38 Å, Zn at 0.56 Å, SbO2 at 0.74 Å, 2 O at 1.15 Å and O at 1.50 Å beneath it as cut"]}, "method": {"name": "r²SCAN on a slab, with HSE06 for the band edges that are marked so", "program": "dft", "known_error": "In our tests on ten faces, ionisation energies were on average 0.4 eV off in HSE06 and 0.8 in r²SCAN, and up to 1.1 and 1.7 too low (MgO), and seven faces' affinities 0.3 and 0.4 eV off on average, and up to 0.9 and 1.2; the surface energy is untested."}, "notes": ["The band edges are the crystal's own, and leave out the face's states in the gap, which either side may hold.", "The cut leaves half of one plane on each side, and a face that ends in a whole plane can have very different values.", "The cut breaks 7.6 Zn–O (2.16 Å), 3.8 As–O (1.84 Å) and 3.8 Sb–O (1.98 Å) bonds per nm², for the two new faces together.", "The slab's two sides differ, so its energy and stress are their means, and any pair of numbers is in the order of the terminations.", "The slab is bare and stoichiometric. A learned potential (PET-OMat) chose its cut and starting positions, from which r²SCAN relaxed it, with its middle held. A reconstruction may have been missed.", "The values leave out spin–orbit coupling.", "The remaining notes are on the crystal's structure and ground state.", "The gap in r²SCAN is typically 20 to 30% too narrow, by our tests."], "structure": {"cell": {"a": 4.994, "c": 8.97}, "sites": [["Zn", "2b", 0, 0, 0], ["Sb", "2c", "1/3", "2/3", 0.25], ["As", "2d", "2/3", "1/3", 0.25], ["O", "12i", 0.0215, 0.3685, 0.6347]], "relaxed_in": "r²SCAN", "starting_structure": "a calculated one from the Alexandria database", "slab": {"atoms": 144, "thickness_A": 19.7, "surface_cell": {"a": 4.99, "b": 15.97, "gamma": 81.0}}}, "values": {"mean_surface_energy_J_per_m2": 0.84, "ionisation_energy_eV": [8.62, 8.1], "electron_affinity_eV": [6.04, 5.51], "ionisation_energy_hse06_eV": [9.56, 9.0], "electron_affinity_hse06_eV": [5.74, 5.17], "filled_surface_states_above_valence_top_eV": 0.53, "mean_tensile_surface_stress_averaged_over_directions_N_per_m": 0.6, "outer_atoms_move_out_from_slab_middle_A": [{"O": 0.08}, {"O": 0.04}]}, "ground_state": {"method": "r²SCAN", "program": "dft", "energy_above_hull_meV_per_atom": 53, "magnetic_order": "none"}, "run_times": {"this_property": ["The learned potential PET-OMat, first guess at the structure, which DFT may not use (18 atoms): 8 s on 4 vCPUs (Intel Xeon).", "The learned potential PET-OMat, screening and relaxations of candidate slabs, 3 runs (at most 128 atoms): from 1.9 min (1 face) to 13 min (14 faces) on 16 vCPUs (Intel Xeon), summing to 17 min.", "r²SCAN relaxation in a fixed cell, 6 runs (8 k-points, cell with vacuum): from 40 s (72 atoms, 6 steps) to 5.9 min (144 atoms, 7 steps) on 16 vCPUs, summing to 11 min.", "r²SCAN single point, 11 runs: from 9 s (72 atoms, 6 k-points, cell with vacuum) to 2.2 min (144 atoms, 10 k-points, cell with vacuum) on 16 vCPUs, summing to 8.9 min.", "r²SCAN single point, 2 runs (18 atoms): 21 s (100 k-points) and 24 s (80 k-points) on 4 vCPUs (Intel Xeon).", "r²SCAN single point with band energies, 3 runs (cell with vacuum): from 82 s (108 atoms, 10 k-points, bands at 22 k-points) to 9.1 min (144 atoms, 10 k-points, bands at 22 k-points) on 16 vCPUs, summing to 12 min.", "r²SCAN single point with band energies, 2 runs (18 atoms, bands at 1 k-point): 10 s (48 k-points) and 11 s (75 k-points) on 4 vCPUs (Intel Xeon).", "HSE06 single point with band energies (18 atoms, 75 k-points, bands at 2 k-points): 38 s on 16 vCPUs (Intel Xeon).", "HSE06 single point, 3 runs (cell with vacuum): from 2.0 min (72 atoms, 3 k-points) to 3.8 min (72 atoms, 6 k-points) on 16 vCPUs (Intel Xeon), summing to 8.4 min.", "Together these used 16 vCPU-hours.", "These runs were for 3 cuts of its faces together."]}}